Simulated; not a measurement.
{"formula": "Ca3Ga3NbSi2O14", "space_group": "P321", "property": "lattice thermal conductivity", "of": {"temperature_K": 600}, "method": {"name": "the phonons' Boltzmann equation with three-phonon, four-phonon and isotope scattering, and wave-like tunnelling between branches, on forces from r²SCAN", "program": "The DFT code, phono3py 4.13 and FourPhonon 1.3, with our own scripts for the force constants", "known_error": "In our tests near 300 K, some in PBEsol, crystals that were too anharmonic for this method or had imaginary modes came out at 0.3 to 4 times the measured value."}, "notes": ["The crystal is taken as perfectly ordered, and any mixing of its elements on one kind of site, as in a solid solution, would usually lower the conductivity, and greatly if their masses differ widely.", "An element's sites are numbered in the order in which the structure lists them.", "Wavevectors q are in the reciprocal axes of the conventional cell.", "The remaining notes are on the crystal's structure and ground state.", "In a wide-gap oxide of Ti, V, Nb, Ta, Mo or W, the gap in r²SCAN is typically 0 to 15% below the measured edge of absorption, by our tests."], "caution": "Some of these results are doubtful; see the notes after them.", "values": {"conductivity_W_per_m_K": null}, "structure": {"cell": {"a": 8.097, "c": 4.98}, "sites": [["Ca", "3e", 0.4236, 0, 0], ["Ga", "3f", 0.7455, 0, 0.5], ["Nb", "1a", 0, 0, 0], ["Si", "2d", "1/3", "2/3", 0.4488], ["O", "2d", "1/3", "2/3", 0.7695], ["O", "6g", 0.0833, 0.225, 0.763], ["O", "6g", 0.1553, 0.6792, 0.3097]], "relaxed_in": "r²SCAN", "starting_structure": "a calculated one from the Materials Project"}, "ground_state": {"method": "r²SCAN", "program": "dft", "energy_above_hull_meV_per_atom": 10, "magnetic_order": "none"}, "notes_on_the_results": {"notes": ["The conductivity isn't settled, since at 600 K the calculated widths of its phonons are on average 22.5% of their frequencies, counting none as over 100%, and we trust this perturbation theory only up to 8%. Without four-phonon scattering, whose calculated rates are unsure once they are so high, the mean width would be 13.1%. The fitted force constants give no imaginary phonon.", "The solution itself came to 1.10 W/(m K), as a mean over directions. That and the figures below may be far off, and count as no values. In our tests, crystals that were too anharmonic mostly came out at 0.4 to 0.9 times their measured conductivities, but CuI at 4 times. The force constants were fitted to the forces in 62 randomly displaced supercells, with Born charges found by perturbation theory with r²SCAN.", "By direction, the solution came to 1.05 W/(m K) in the plane of a and b, and 1.19 along c.", "The heat capacity is 3.04 MJ/(m³ K). In displacements as large as classical thermal motion's, the cubic forces are 21% of the harmonic ones. The strongest bonds set that figure, which says little of a loosely held atom. Over all the modes, most of which carry little heat, the phonons' widths are on average 22.5% of their frequencies, and would be 13.1% without four-phonon scattering. Four-phonon collisions make 30% of the scattering of those that carry the heat.", "Half of the heat is carried by phonons below 271 cm⁻¹, and nine tenths below 667, in a spectrum that reaches 1037 and whose widest gap runs from 797 to 871. Half is carried by free paths of over 0.24 nm, in modes that hold 11% of the heat capacity. Half is carried by phonons that are faster than 1.4 km/s, and half by those that live longer than 0.18 ps. These medians follow whichever modes still carry the heat, so more scattering can raise them.", "By frequency, in steps of 100 cm⁻¹ from zero, the shares of the heat are 19, 18, 20, 11, 5, 11, 9, 1, 1 and 3%, with 3% above 1000. By branch, counted from the lowest at each wavevector, the first 6 carry 3, 8, 2, 3, 1 and 2%, and the other 63 together 81%.", "These are the 8 modes with the largest shares of the heat on this mesh of 225 wavevectors, each with its number of equivalent wavevectors, its frequency, speed and lifetime, and their joint share: branch 2 at q = (1/5, 0, 0), ×6, 28 cm⁻¹, 2.8 km/s, 0.79 ps, 3.4%; branch 4 at q = (1/5, 0, 0), ×6, 60 cm⁻¹, 4.8 km/s, 0.10 ps, 1.2%; branch 2 at q = (1/5, 0, 1/9), ×6, 41 cm⁻¹, 3.2 km/s, 0.24 ps, 1.1%; branch 1 at q = (0, 1/5, 1/9), ×6, 35 cm⁻¹, 2.6 km/s, 0.31 ps, 1.0%; branch 2 at q = (0, 1/5, 1/9), ×6, 40 cm⁻¹, 2.9 km/s, 0.20 ps, 0.7%; branch 16 at q = (0, 0, 1/3), ×2, 169 cm⁻¹, 4.9 km/s, 0.25 ps, 0.6%; branch 69 at q = (1/5, 0, 1/9), ×6, 1017 cm⁻¹, 3.3 km/s, 0.27 ps, 0.6%; branch 2 at q = (2/5, 0, 0), ×6, 53 cm⁻¹, 2.2 km/s, 0.29 ps, 0.5%. The modes nearest Γ also stand for the longer waves that the mesh misses, so their shares, and those of the lowest frequencies, depend on the mesh. The four-phonon rates are sampled at random, so the lifetime and share of a mode that is scattered mostly that way can be far off.", "It would be 10% higher without four-phonon scattering, the same with one isotope of each element, and the same by relaxation times, which treat every collision as resisting the flow. Tunnelling between modes gives 87% of it, or 0.96 W/(m K), which is left out of the shares of the heat above. In grains of 100 nm, whose walls scatter every phonon, it is 1.10 W/(m K), or 100% as much. That includes 0.96 W/(m K) of tunnelling, which was calculated again with the walls' scattering added to the modes' widths. Of the heat in those grains, tunnelling aside, half is carried below 271 cm⁻¹ and nine tenths below 667, and the lowest three branches carry 13%. With tunnelling, the conductivity within such a grain is 1.05 W/(m K) along a, 1.05 along b and 1.19 along c. Tunnelling isn't calculated again for the mean values without four-phonon scattering and with one isotope of each element, but is held at 0.96 W/(m K).", "By the fitted force constants, the lowest optical mode at Γ is 47 cm⁻¹, with 76% of its kinetic energy on O (71% on O3) and 18% on Ca; and the lowest mode of the waves that double the cell, at M, is 36 cm⁻¹, with 50% of its kinetic energy on Ca, 24% on O (13% on O2) and 17% on Ga. Under 40 cm⁻¹ the fit can be off by tens of cm⁻¹, and can hide a weak instability. A mode can be low because its atoms are heavy, so these shares needn't show which atom is held most loosely.", "At 600 K its phonons are strongly damped. Heat then also shifts their frequencies, which is left out, and can change the value by a third or more.", "A separate calculation of its harmonic spectrum, by frozen waves, found no imaginary mode at its own wavevectors."]}, "run_times": {"this_property": ["Drawing of randomly displaced supercells: 2 s on 4 vCPUs (AMD EPYC).", "r²SCAN single point, 56 runs: from 6 s (115 atoms, 2 k-points) to 25 s (115 atoms, 2×2×2 k-mesh) on 16 vCPUs (AMD EPYC), summing to 12 min.", "r²SCAN single point, 10 runs: from 15 s to 19 s (both of those: 69 atoms, 4 k-points) on 4 vCPUs (AMD EPYC), summing to 2.9 min.", "r²SCAN DFPT permittivity and Born charges with their ground state (23 atoms, 36 k-points, further k-points of its own for the field's response): 20 s on 16 vCPUs (AMD EPYC).", "phono3py and FourPhonon, phonon Boltzmann transport with three-phonon scattering and randomly sampled four-phonon processes, after a fit of force constants to given forces (23 atoms, 225 three-phonon q-points): 3.0 min on 16 vCPUs (AMD EPYC).", "Together these used 4.2 vCPU-hours."]}}